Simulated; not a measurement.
{"formula": "BaSrYNbO6", "space_group": "P222", "property": "Bader charges", "method": {"name": "r²SCAN, with Bader's analysis of the density", "program": "our DFT code", "known_error": "In our tests on over 100 crystals, our DFT code's and VASP's mean charges of an element differed by 0.01 e in the median, and by about 0.3 e at most, in perchlorates, where our DFT code's match a calculation with all the electrons."}, "notes": ["A Bader charge is not an oxidation state: in a salt it's usually smaller, and in an alloy it also counts how the atoms share the space.", "Our own script averages the atoms' charges, and gives any maximum of the density on a bond between two like atoms of a non-metal or metalloid to those atoms.", "The remaining notes are on the crystal's structure and ground state.", "In a wide-gap oxide of Ti, V, Nb, Ta, Mo or W, the gap in r²SCAN is typically 0 to 15% below the measured edge of absorption, by our tests."], "values": {"mean_charges_e": {"Ba": 1.57, "Sr": 1.64, "Y": 2.21, "Nb": 2.87, "O": -1.38}, "mean_basin_volumes_Å3": {"Ba": 22.5, "Sr": 17.2, "Y": 11.9, "Nb": 8.8, "O": 14.4}}, "structure": {"cell": {"a": 8.38, "b": 8.38, "c": 8.344}, "sites": [["Ba", "1a", 0, 0, 0], ["Ba", "1b", 0.5, 0, 0], ["Ba", "1d", 0, 0, 0.5], ["Ba", "1h", 0.5, 0.5, 0.5], ["Sr", "1c", 0, 0.5, 0], ["Sr", "1e", 0.5, 0.5, 0], ["Sr", "1f", 0.5, 0, 0.5], ["Sr", "1g", 0, 0.5, 0.5], ["Y", "4u", 0.2507, 0.2516, 0.2505], ["Nb", "4u", 0.2497, 0.254, 0.7486], ["O", "4u", 0.0141, 0.2406, 0.7199], ["O", "4u", 0.2309, 0.4868, 0.7115], ["O", "4u", 0.2188, 0.2834, 0.9853], ["O", "4u", 0.2608, 0.0158, 0.7763], ["O", "4u", 0.2878, 0.2194, 0.515], ["O", "4u", 0.485, 0.2758, 0.7845]], "relaxed_in": "r²SCAN", "starting_structure": "a calculated one from the Materials Project"}, "ground_state": {"method": "r²SCAN", "program": "our DFT code", "energy_above_hull_meV_per_atom": 14, "magnetic_order": "none"}, "run_times": {"this_property": ["Our DFT code, r²SCAN single point with Bader charges (40 atoms, 96 k-points): 63 s on 16 vCPUs (AMD EPYC)."]}}